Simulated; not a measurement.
{"formula": "SrHfO3", "space_group": "I4/mcm", "property": "orbital make-up of the electronic states", "method": {"name": "r²SCAN, with Löwdin's projections of the states", "program": "our DFT code", "known_error": "In our tests on 61 crystals, our DFT code and VASP agreed within 0.05 eV on a centre and 1 point on a share nine times in ten, but another choice of orbitals often changes a share by 10 to 60% of itself, and typically moves a centre by 0.1 eV, or by 0.3 for an early metal's d and 0.7 for a metal's p."}, "notes": ["Our DFT code projects the states on free atoms' orbitals, made orthogonal by Löwdin's method, and our own script averages over energy, so counts and shares are approximate.", "A shell's centre is the mean energy of the middle 80% of its filled states, over all its element's atoms, and its marks are the means around their 10% and 90% points. Its count includes its share of the bonds, so a formally empty shell has one too.", "What a shell has below the lowest energy that is counted, as in the 2s bands of N, O and F, is left out, so its count can be short.", "Energies are from the valence-band top, and states are counted down to −12 eV. A shell may have gaps between its marks, so its centre is a mean and needn't be a level. Weight in a distant band can pull a mark far out, and the centre too.", "The shares of the highest filled and the lowest empty state are means over any states that are degenerate with them. Those within 0.3 eV can differ, since a flatter band nearby can outweigh that state.", "The rest of the states lies in shells that aren't named, such as most elements' outer s, or in no orbital, as between the atoms. Most metals' empty p shells aren't projected on, so their neighbours' counts and shares take in part of that weight.", "The empty d shell of Sr is projected on for the shares, and not for the counts.", "The d shell of Sr is wide enough to take in part of the neighbours' states, so its weight in the filled states can be too high.", "These states are calculated without spin–orbit coupling, which would split Hf 5d.", "The remaining notes are on the crystal's structure and ground state.", "A real form can lie above another if it is made at high pressure or temperature. DFT can also misrank two forms, as r²SCAN puts rutile above anatase, and hcp Co above bcc.", "The gap in r²SCAN is typically 20 to 30% too narrow, by our tests.", "With spin–orbit coupling a gap in r²SCAN is usually too narrow, so it needn't be nearer the real one than the gap without."], "caution": "The crystal's structure or ground state is in some doubt; see the notes after the results.", "structure": {"cell": {"a": 5.743, "c": 8.294}, "sites": [["Sr", "4b", 0, 0.5, 0.25], ["Hf", "4c", 0, 0, 0], ["O", "4a", 0, 0, 0.25], ["O", "8h", 0.1959, 0.6959, 0]], "relaxed_in": "r²SCAN", "starting_structure": "a calculated one from the Materials Project"}, "values": {"filled_shells": {"Hf 5d": {"electrons_per_atom": 1.8, "centre_eV": -2.72, "lower_mark_eV": -3.7, "upper_mark_eV": -1.4}, "O 2p": {"electrons_per_atom": 5.1, "centre_eV": -1.66, "lower_mark_eV": -3.4, "upper_mark_eV": -0.3}}, "shares_within_0.3_eV_of_the_valence_band_top_percent": {"O 2p": 95, "Sr 4d": 2, "Hf 5d": 1, "the rest": 2}, "shares_within_0.3_eV_of_the_conduction_band_bottom_percent": {"Hf 5d": 84, "Sr 4d": 11, "O 2p": 4, "the rest": 1}, "shares_of_the_highest_filled_state_percent": {"O 2p": 96, "Sr 4d": 3, "the rest": 1}, "shares_of_the_lowest_empty_state_percent": {"Hf 5d": 84, "Sr 4d": 13, "O 2p": 3}}, "ground_state": {"method": "r²SCAN", "program": "our DFT code", "energy_above_hull_meV_per_atom": 7, "magnetic_order": "none"}, "notes_on_the_results": {"notes": ["The remaining notes are on the crystal's structure and ground state.", "The crystal lies 7 meV per atom above another structure of this formula, one from the Materials Project in space group Pnma."]}, "run_times": {"this_property": ["Our DFT code, r²SCAN single point with density of states, 2 runs (10 atoms, 6×6×6 k-mesh, 14×14×14 k-mesh for the density of states): 11 to 35 s each on 16 vCPUs.", "Of these, the runs added for the analysis of the shells used 9.3 vCPU-minutes.", "Of these, the runs added for the analysis of the band edges used 2.9 vCPU-minutes."]}}